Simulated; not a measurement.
{"formula": "Tl2AgPbBr5", "space_group": "Cmc2_1", "property": "Bader charges", "method": {"name": "r²SCAN+rVV10, with Bader's analysis of the density", "program": "our DFT code", "known_error": "In our tests on over 100 crystals, our DFT code's and VASP's mean charges of an element differed by 0.01 e in the median, and by about 0.3 e at most, in perchlorates, where our DFT code's match a calculation with all the electrons."}, "notes": ["Sites are numbered by element in the order of the structure's list, and are given only where an element's atoms differ by 0.05 e or more.", "A Bader charge is not an oxidation state: in a salt it's usually smaller, and in an alloy it also counts how the atoms share the space.", "Our own script averages the atoms' charges, and gives any maximum of the density on a bond between two like atoms of a non-metal or metalloid to those atoms.", "The values leave out spin–orbit coupling.", "The remaining notes are on the crystal's structure and ground state.", "r²SCAN+rVV10 puts Cu's and Ag's filled d levels too high, so such a compound's gap is typically 1 to 2 eV too narrow, and can close.", "With spin–orbit coupling a gap in r²SCAN+rVV10 is usually too narrow, so it needn't be nearer the real one than the gap without."], "caution": "The crystal's structure or ground state is in some doubt; see the notes after the results.", "values": {"mean_charges_e": {"Tl": 0.7, "Ag": 0.47, "Pb": 1.19, "Br": -0.61}, "charges_of_unlike_sites_e": {"Br1": -0.54, "Br2": -0.63, "Br3": -0.64, "Br4": -0.64, "Br5": -0.59}, "mean_basin_volumes_Å3": {"Tl": 31.0, "Ag": 22.7, "Pb": 25.2, "Br": 35.0}}, "structure": {"cell": {"a": 4.447, "b": 18.948, "c": 13.527}, "sites": [["Tl", "4a", 0, 0.1087, 0], ["Tl", "4a", 0, 0.1252, 0.3805], ["Ag", "4a", 0, 0.4836, 0.2346], ["Pb", "4a", 0, 0.2065, 0.6814], ["Br", "4a", 0, 0.0502, 0.639], ["Br", "4a", 0, 0.2884, 0.0289], ["Br", "4a", 0, 0.3085, 0.3329], ["Br", "4a", 0, 0.3657, 0.6864], ["Br", "4a", 0, 0.4951, 0.9252]], "relaxed_in": "r²SCAN+rVV10", "starting_structure": "a calculated one from the Alexandria database"}, "ground_state": {"method": "r²SCAN+rVV10", "program": "our DFT code", "energy_above_hull_meV_per_atom": 17, "magnetic_order": "none"}, "notes_on_the_results": {"notes": ["The remaining notes are on the crystal's structure and ground state.", "The crystal's relaxation moved far from the starting structure."]}, "run_times": {"this_property": ["Our DFT code, r²SCAN+rVV10 single point with Bader charges (18 atoms, 80 k-points): 38 s on 16 vCPUs (Intel Xeon)."]}}